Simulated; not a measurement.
{"title": "H₂O replacing F on (*Si)(*SiF)₂SiF, on Si(110), with one F on each top Si atom", "sort": "exchange of an end group", "process": "chemical etching, by neutral molecules or atoms in a vacuum, with no ions, light or solvent", "equation": "(*Si)(*SiF)₂SiF + H₂O(g) → (*Si)(*SiF)₂Si(OH) + HF(g)", "notation": "A star marks an atom that is bound to the rest of the solid, a dot a dangling bond, and (g) one molecule or atom in the gas.", "surface": "Si(110), with one F on each top Si atom. It was made from the H-ended face, with F in place of each H.", "molecules": ["H₂O, water"], "series": [{"series": "A molecule breaks one of a surface atom's bonds (the proton's relay: none; the surface: Si(110), with one F on each top Si atom; the site: 1; the bond: to F; the atom's end groups: F; the atom's bonds to the solid: 3)", "what_changes": "the etchant", "here": "H₂O"}, {"series": "A molecule breaks one of a surface atom's bonds (the etchant: H₂O; the surface: Si(110), with one F on each top Si atom; the site: 1; the bond: to F; the atom's end groups: F; the atom's bonds to the solid: 3)", "what_changes": "the proton's relay", "here": "none"}, {"series": "A molecule breaks one of a surface atom's bonds (the etchant: H₂O; the proton's relay: none; the atom's end groups: F; the atom's bonds to the solid: 3; the kind of bond: an end group's)", "what_changes": "the surface and its site", "here": "Si(110), with one F on each top Si atom; site 1; (*Si)(*SiF)₂SiF; bond to F"}], "method": {"slab": "The slab was cut from the bulk crystal, with 5 atomic layers and an H-capped back. The lowest layer and its H are held. For this record DFT relaxed all but the 24 held atoms of the slab's 84 (Si₆₀H₁₂F₁₂), in a periodic cell of 11.53 by 10.87 Å at 90° (1.25 nm²) that is 25 Å high. The cell's sides and the held atoms' places were set beforehand, with our DFT code, another plane-wave PAW code.", "dft": "Plane-wave PAW DFT in VASP 6.6.1, with a cutoff of 500 eV, a 2×2 mesh of k-points shifted from Γ by 0.5 and 0.5 of a step, Gaussian smearing of 0.01 eV and a dipole correction. Each gas is one molecule in a box, at the same cutoff. The PAW datasets are VASP's F_GW_new, H_GW, O_GW_new and Si, whose projectors are applied in real space on slabs. Structures were converged on r²SCAN+rVV10's own forces, to 0.03 eV/Å unless a doubt says otherwise, by our optimiser, in which a learned potential only chooses the next point. Each energy is then a single point from a fresh start, with its total moment held at a whole number. Where a closed shell on a slab had orbitals that polarise easily, or a narrow gap, a start with opposed moments was tried too, and a triplet if that won, if the gap was narrow or, in r²SCAN+rVV10, if one atom had filled and empty levels close together. A molecule with a small gap was tried at other total moments. Other methods began from r²SCAN+rVV10's moments, and on a slab kept an open shell's total. The lowest state is given, and that search can miss a lower one. The values in HSE06-D3(BJ), rev-vdW-DF2 and RPBE are such single points on r²SCAN+rVV10's structures, and not those methods' own minima or saddles. RPBE has no dispersion term, so can put a state that dispersion binds, as it does a large adsorbed molecule, far too high. Short launches in RPBE start each run, seed its spins, and print the charges of r²SCAN+rVV10's orbitals, which they then hold still. Their energies and forces, of which VASP can warn, aren't used. HSE06's exact exchange is on VASP's coarser grid (PRECFOCK = Fast), which by an estimate puts about 1% of such cases off by 0.02 to 0.05 eV, or over 10% of a small value.", "search": "Paths were searched with the potential PET-MAD (PET-MAD-S 1.6, learned from r²SCAN without spin), with D3(BJ) added. From 1 choice of reacting atoms it relaxed 112 poses with the bonds half made, tried to climb from 16 of them to saddles, and drove the bonds from 10 other starts, and found 26 paths, repeats included. 2 of the lowest paths were then tried in DFT. The record gives one that runs downhill from the gas if there is one, and otherwise the lowest, preferring those without side reactions. Each saddle has a negative curvature in DFT, and was followed down on both sides. A lower path, or another reaction altogether, may exist. Any barrier between the gas and the path's start wasn't searched for in DFT. Beside those counts, a second search from 37 new starts, with another learned potential, offered DFT one further path. The lowest product was also sought by a second search, from new starts.", "clusters": "A value “on a cluster” is the slab's in HSE06-D3(BJ), plus the named method's less HSE06-D3(BJ)'s on H11FOSi4, which is cut from each structure around the reacting atoms, with H on its 9 cut bonds. A gas is its own cluster. Those runs are PySCF's, all-electron and scalar-relativistic (X2C), with density fitting and no counterpoise correction. The functionals are in x2c-TZVPPall with added diffuse functions, and the VV10 and rVV10 terms are evaluated on densities that were converged without them. CCSD(T) is on restricted Hartree–Fock orbitals in x2c-TZVPPall, with a frozen core, and without the empty natural orbitals that MP2 and HSE06 hardly fill. MP2 adds those orbitals and the step to x2c-QZVPPall with diffuse functions, without extrapolating. Whatever the cluster leaves out, such as most of a molecule's binding by dispersion, stays the hybrid's. As a test of the cut, the change from r²SCAN+rVV10 to HSE06-D3(BJ) in the barrier differs by 0.00 eV between cluster and slab, or 0% of that value. In six steps of deposition, ωB97M-V's values on a cluster lay a mean 0.07 eV (6%) from its values on the whole slab in our DFT code, mostly binding more, and 0.19 eV (25%) for one adsorption.", "zero_point_terms": "They are harmonic, from the vibrations of 8 atoms at and around the reacting bonds, with all the others held. DFT's are from central differences of 0.03 Å, which soften the turning of an X–H, so that a free H₂'s or HF's reads up to about 200i cm⁻¹. "}, "known_errors": ["Where 17 saddles from the same search were set against experiments, mostly for small molecules on silicon and metals, r²SCAN+rVV10's energy from the gas was off by 0.38 eV on average (70% of their mean size), and too low in 16. Against seven measured activation energies of eliminations from silanes, halodisilanes and germanes in the gas, r²SCAN+rVV10 with zero-point terms was off by 0.18 eV on average (8%), and missed our mark on the changes between like reactions (0.28 eV off, or about 100% of their mean size). On those molecules ωB97M-V (7%) and CCSD(T) (5%) met our marks. The highest step of one atom's removal didn't predict the measured activation energies of eight whole etches of Si and SiO₂, and missed our mark. Three of those, all by halogens or their atoms, had a stage for which no path to a stable product was found, and the other five were off by 0.8 eV on average (about 80%). These checks, and any counts of repeated searches, are from calculations in our DFT code, another code. The quickest 26 of 28 steps that were searched afresh in both codes had the same sort of outcome, though in one a search found only a part of the path. Their r²SCAN+rVV10 barriers and other energies differed by a mean 0.018 eV (under 2%), and by at most 0.05 eV but for two reaction energies (0.13 and 0.28 eV), whose searches probably found different products. The other 2 weren't compared.", "In a random 44 steps with a whole barrier, a harder search from another seed moved that by a mean 0.04 eV (3%), and lowered no highest saddle by over 0.05 eV, but in two it found only a barrier 0.3 or 0.5 eV (5 or 48%) higher. Of eight with a partial or stray path, it lowered one by 1.05 eV (75% of those barriers' mean). Of 11 with no barrier, it gave a saddle in one. ", "Energies are electronic ones, extrapolated to no smearing, with no zero-point, thermal or entropy terms and no spin–orbit coupling. They hold for this slab and coverage, and the slab's size wasn't varied for this case."], "doubts": ["Some of these results are doubtful; see the notes after them."], "reacting_bonds": {"mechanism_searched": "The reacting Si atom gains OH, and the F atom from which it parts gains H.", "site_and_mechanism": "directly", "bonds_to_form": ["Si49–O85", "F73–H86"], "bonds_to_break": ["O85–H86", "Si49–F73"]}, "outcome": "One saddle was found on the path.", "values": [{"quantity": "barrier", "definition": "The energy of the saddle less that of the path's start.", "eV": {"r²SCAN+rVV10": 1.16, "CCSD(T) on a cluster": 1.33, "HSE06-D3(BJ)": 1.18, "rev-vdW-DF2": 1.03, "RPBE": 1.39, "ωB97M-V on a cluster": 1.21}, "agreement": "The slab's 3 methods with dispersion span 0.15 eV, or 13% of r²SCAN+rVV10's value.", "zero_point_term_to_add_eV": {"r²SCAN+rVV10": -0.02}}, {"quantity": "saddle's energy from the gas", "definition": "The energy of the saddle less that of the reactants apart. It's negative where the saddle lies below the gas's level.", "eV": {"r²SCAN+rVV10": 0.73, "CCSD(T) on a cluster": 1.02, "HSE06-D3(BJ)": 0.86, "rev-vdW-DF2": 0.67, "RPBE": 1.41, "ωB97M-V on a cluster": 0.86}, "agreement": "The slab's 3 methods with dispersion agree on the sign, and span 0.19 eV, or 26% of r²SCAN+rVV10's value. RPBE, without dispersion, has the same sign as r²SCAN+rVV10.", "zero_point_term_to_add_eV": {"r²SCAN+rVV10": 0.05}}, {"quantity": "reverse barrier", "definition": "The energy of the saddle less that of the path's end.", "eV": {"r²SCAN+rVV10": 0.41, "CCSD(T) on a cluster": 0.5, "HSE06-D3(BJ)": 0.42, "rev-vdW-DF2": 0.3, "RPBE": 0.32, "ωB97M-V on a cluster": 0.38}, "agreement": "The slab's 3 methods with dispersion span 0.12 eV, or 29% of r²SCAN+rVV10's value.", "zero_point_term_to_add_eV": {"r²SCAN+rVV10": -0.03}}, {"quantity": "adsorption energy", "definition": "The energy of the path's start less that of the reactants apart. It's negative where the gas binds, before it reacts. Only places near the reacting sites were searched.", "eV": {"r²SCAN+rVV10": -0.43, "CCSD(T) on a cluster": -0.31, "HSE06-D3(BJ)": -0.31, "rev-vdW-DF2": -0.36, "RPBE": 0.02, "ωB97M-V on a cluster": -0.35}, "agreement": "The slab's 3 methods with dispersion agree on the sign, and span 0.12 eV, or 28% of r²SCAN+rVV10's value.", "zero_point_term_to_add_eV": {"r²SCAN+rVV10": 0.07}}, {"quantity": "reaction energy", "definition": "The energy of the products apart less that of the reactants apart. It's negative where the step releases energy. The surface after was relaxed from this path's end, and may not be in its lowest form.", "eV": {"r²SCAN+rVV10": 0.2, "CCSD(T) on a cluster": 0.19, "HSE06-D3(BJ)": 0.16, "rev-vdW-DF2": 0.18, "RPBE": 0.3, "ωB97M-V on a cluster": 0.2}, "agreement": "The slab's 3 methods with dispersion agree on the sign, and span 0.04 eV, or 20% of r²SCAN+rVV10's value. RPBE, without dispersion, has the same sign as r²SCAN+rVV10.", "zero_point_term_to_add_eV": {"r²SCAN+rVV10": -0.02}}, {"quantity": "reaction energy before anything leaves", "definition": "The energy of the path's end less that of the reactants apart.", "eV": {"r²SCAN+rVV10": 0.32, "CCSD(T) on a cluster": 0.52, "HSE06-D3(BJ)": 0.44, "rev-vdW-DF2": 0.38, "RPBE": 1.09, "ωB97M-V on a cluster": 0.47}, "agreement": "The slab's 3 methods with dispersion agree on the sign, and span 0.12 eV, or 38% of r²SCAN+rVV10's value. RPBE, without dispersion, has the same sign as r²SCAN+rVV10.", "zero_point_term_to_add_eV": {"r²SCAN+rVV10": 0.08}}, {"quantity": "desorption energy of what leaves", "definition": "The energy of the products apart less that of the path's end. It includes the surface's relaxation afterwards, and no barrier to it was searched for.", "eV": {"r²SCAN+rVV10": -0.11, "CCSD(T) on a cluster": -0.33, "HSE06-D3(BJ)": -0.28, "rev-vdW-DF2": -0.2, "RPBE": -0.79, "ωB97M-V on a cluster": -0.28}, "agreement": "The slab's 3 methods with dispersion agree on the sign, and span 0.17 eV, or 155% of r²SCAN+rVV10's value. RPBE, without dispersion, has the same sign as r²SCAN+rVV10.", "zero_point_term_to_add_eV": {"r²SCAN+rVV10": -0.1}}], "rate_constants": {"about": "log₁₀ of rates in s⁻¹ over one saddle at one site, by harmonic transition-state theory. Each takes its method's energies, and r²SCAN+rVV10's quantum vibrations of the atoms that the zero-point terms cover, with those under 50 cm⁻¹ raised to that. The spread is that of the methods with dispersion. It isn't the whole error, since tunnelling, other paths, anharmonic motion and the other atoms' entropy are left out. None is given where a barrier is too low for the theory, or from a molecule that the method binds by under 3kT. They haven't been checked against measurements, and aren't rates of growth or etching.", "tables": [{"of": "From the gas over the saddle. It's for a free site and an ideal gas at 1 Torr, and holds while adsorbed molecules mostly desorb again. None is given where they would mostly fill the site.", "rates": [{"celsius": 25, "log10_per_second": {"r²SCAN+rVV10": -11.0, "CCSD(T) on a cluster": -16.0, "HSE06-D3(BJ)": -13.3, "rev-vdW-DF2": -10.1, "RPBE": -22.6, "ωB97M-V on a cluster": -13.2}, "spread_in_decades": 5.9}, {"celsius": 250, "log10_per_second": {"r²SCAN+rVV10": -5.6, "CCSD(T) on a cluster": -8.5, "HSE06-D3(BJ)": -6.9, "rev-vdW-DF2": -5.1, "RPBE": -12.2, "ωB97M-V on a cluster": -6.9}, "spread_in_decades": 3.4}, {"celsius": 600, "log10_per_second": {"r²SCAN+rVV10": -2.6, "CCSD(T) on a cluster": -4.3, "HSE06-D3(BJ)": -3.4, "rev-vdW-DF2": -2.3, "RPBE": -6.6, "ωB97M-V on a cluster": -3.4}, "spread_in_decades": 2.0}]}, {"of": "From the path's start over the saddle. The molecule can desorb instead, so this doesn't rank gases by how readily they react.", "rates": [{"celsius": 25, "log10_per_second": {"r²SCAN+rVV10": -7.6, "CCSD(T) on a cluster": -10.6, "HSE06-D3(BJ)": -8.0, "rev-vdW-DF2": -5.5, "RPBE": null, "ωB97M-V on a cluster": -8.5}, "spread_in_decades": 5.1}, {"celsius": 250, "log10_per_second": {"r²SCAN+rVV10": 0.4, "CCSD(T) on a cluster": -1.3, "HSE06-D3(BJ)": 0.2, "rev-vdW-DF2": 1.6, "RPBE": null, "ωB97M-V on a cluster": -0.1}, "spread_in_decades": 2.9}, {"celsius": 600, "log10_per_second": {"r²SCAN+rVV10": 4.6, "CCSD(T) on a cluster": 3.5, "HSE06-D3(BJ)": 4.4, "rev-vdW-DF2": 5.3, "RPBE": null, "ωB97M-V on a cluster": 4.2}, "spread_in_decades": 1.8}]}]}, "notes": ["A separate search over sites and conformers found no product of this equation alone that lies more than 0.05 eV below this path's."], "states": {"about": "All of these are r²SCAN+rVV10's, unless a key names another method. An atom's number is its place in the cell, and a bonded neighbour is any atom within about 1.3 times the sum of the covalent radii, which at a saddle can be a mere contact. Energies count from the surface before the step, with any arriving gas far away. An imaginary wavenumber is from DFT's curvature along a direction that the optimiser's model gave, so its size is roughly a lower limit. Stiff vibrations are the harmonic ones above 1300 cm⁻¹, of the atoms around the reacting bonds alone. A slab's gap and edges are those of the whole thin slab at its k-points, surface states and underside included, so they aren't the material's own. Those points omit Γ, so they can overstate even the slab's gap, and serve only to compare states. Where a molecule has no bound empty level, its LUMO is a state of its box. The dipole is the whole cell's, and is positive where its positive end is on top. Bader's charges are left out where their basins were doubtful, and on a slab with covalent bonds between like atoms, where their signs can mislead. Hirshfeld's are on another scale, and are usually several times smaller. ", "in_order": [{"state": "the surface before the step", "is": "a minimum", "lengths_Å": {"Si49–F73": 1.6}, "bonded_neighbours_Å": {"Si49": "F73 1.60, Si56 2.35, Si58 2.35, Si46 2.36", "F73": "Si49 1.60"}, "hirshfeld_charges_e": {"Si49": 0.18, "F73": -0.17}, "gap_eV": {"r²SCAN+rVV10": 2.0, "HSE06-D3(BJ)": 2.43}, "band_edges_from_the_vacuum_eV": {"r²SCAN+rVV10": {"highest_filled": -7.01, "lowest_empty": -5.02}, "HSE06-D3(BJ)": {"highest_filled": -7.38, "lowest_empty": -4.95}}, "dipole_e_Å": -1.21}, {"state": "the arriving gas", "is": "a molecule of H₂O", "lengths_Å": {"O85–H86": 0.96}, "stiff_vibrations_per_cm": [1629, 3778, 3882], "bonded_neighbours_Å": {"O85": "H86 0.96, H87 0.96", "H86": "O85 0.96"}, "hirshfeld_charges_e": {"O85": -0.31, "H86": 0.15}, "homo_lumo_gap_eV": {"r²SCAN+rVV10": 7.19, "HSE06-D3(BJ)": 7.95}}, {"state": "the path's start", "is": "a minimum", "energy_eV": -0.43, "lengths_Å": {"Si49–O85": 3.1, "F73–H86": 2.53, "O85–H86": 0.96, "Si49–F73": 1.61}, "stiff_vibrations_per_cm": [1612, 3741, 3845], "bonded_neighbours_Å": {"Si49": "F73 1.61, Si56 2.34, Si58 2.35, Si46 2.36", "F73": "Si49 1.61", "O85": "H87 0.96, H86 0.96", "H86": "O85 0.96"}, "hirshfeld_charges_e": {"Si49": 0.17, "F73": -0.17, "O85": -0.24, "H86": 0.16}, "gap_eV": {"r²SCAN+rVV10": 2.0, "HSE06-D3(BJ)": 2.43}, "dipole_e_Å": -0.83}, {"state": "the saddle", "is": "a saddle", "energy_eV": 0.73, "lengths_Å": {"Si49–O85": 1.82, "F73–H86": 1.41, "O85–H86": 1.05, "Si49–F73": 2.21}, "angles_deg": {"H86–O85–Si49": 92, "F73–Si49–O85": 67, "O85–H86–F73": 133, "Si49–F73–H86": 68}, "imaginary_wavenumber_per_cm": 272, "stiff_vibrations_per_cm": [1477, 2513, 3481], "bonded_neighbours_Å": {"Si49": "O85 1.82, F73 2.21, Si56 2.35, Si58 2.36, Si46 2.36", "F73": "Si49 2.21", "O85": "H87 0.98, H86 1.05, Si49 1.82", "H86": "O85 1.05"}, "hirshfeld_charges_e": {"Si49": 0.17, "F73": -0.22, "O85": -0.14, "H86": 0.14}, "gap_eV": {"r²SCAN+rVV10": 1.99, "HSE06-D3(BJ)": 2.43}, "dipole_e_Å": -0.96}, {"state": "the path's end", "is": "a minimum", "energy_eV": 0.32, "lengths_Å": {"Si49–O85": 1.69, "F73–H86": 0.98, "O85–H86": 1.48, "Si49–F73": 2.96}, "stiff_vibrations_per_cm": [2806, 3624], "bonded_neighbours_Å": {"Si49": "O85 1.69, Si58 2.33, Si56 2.36, Si46 2.37", "F73": "H86 0.98", "O85": "H87 0.97, Si49 1.69", "H86": "F73 0.98"}, "hirshfeld_charges_e": {"Si49": 0.16, "F73": -0.16, "O85": -0.23, "H86": 0.13}, "gap_eV": {"r²SCAN+rVV10": 1.99, "HSE06-D3(BJ)": 2.43}, "dipole_e_Å": -1.08}, {"state": "the surface after the step", "is": "a minimum", "lengths_Å": {"Si49–O85": 1.64}, "stiff_vibrations_per_cm": [3720], "bonded_neighbours_Å": {"Si49": "O85 1.64, Si56 2.35, Si58 2.35, Si46 2.37", "O85": "H87 0.97, Si49 1.64"}, "hirshfeld_charges_e": {"Si49": 0.17, "O85": -0.28}, "gap_eV": {"r²SCAN+rVV10": 1.99, "HSE06-D3(BJ)": 2.43}, "band_edges_from_the_vacuum_eV": {"r²SCAN+rVV10": {"highest_filled": -6.88, "lowest_empty": -4.89}, "HSE06-D3(BJ)": {"highest_filled": -7.24, "lowest_empty": -4.81}}, "dipole_e_Å": -1.12}, {"state": "the leaving gas", "is": "a molecule of HF", "lengths_Å": {"F73–H86": 0.92}, "stiff_vibrations_per_cm": [4048], "bonded_neighbours_Å": {"F73": "H86 0.92", "H86": "F73 0.92"}, "hirshfeld_charges_e": {"F73": -0.22, "H86": 0.22}, "homo_lumo_gap_eV": {"r²SCAN+rVV10": 9.72, "HSE06-D3(BJ)": 10.73}}]}, "structures": {"about": "Positions in Å of the reacting groups and the atoms that hold them, with the vacuum along +z. The minima and saddles are r²SCAN+rVV10's. The slab is periodic in its plane, so two bonded atoms may be printed a cell apart.", "the path's start": "Si46 5.77 2.74 12.94; Si49 5.75 4.07 14.89; Si56 3.84 5.43 14.89; Si58 7.69 5.40 14.97; F73 5.66 2.99 16.08; O85 7.55 4.36 17.40; H86 7.70 3.41 17.51; H87 8.18 4.80 17.98", "the saddle": "Si46 5.77 2.72 12.96; Si49 5.74 4.10 14.88; Si56 3.84 5.48 14.92; Si58 7.68 5.44 14.85; F73 4.12 2.71 15.45; O85 6.08 3.22 16.43; H86 5.18 2.69 16.37; H87 6.84 2.59 16.45", "the path's end": "Si46 5.75 2.73 12.98; Si49 5.81 4.13 14.88; Si56 3.84 5.43 14.92; Si58 7.72 5.46 14.86; F73 3.53 2.50 15.83; O85 5.80 3.17 16.27; H86 4.42 2.62 16.21; H87 6.52 2.53 16.40"}, "notes_on_the_results": {"doubts": ["The products apart lie below the path's end, so the surface or the molecule has rearranged, and the desorption energy is no plain binding energy."]}, "run_times": ["search for the step's paths with the learned potential PET-MAD and D3(BJ) (87 atoms): 939 s on 16 vCPUs (AMD EPYC).", "starts for a second search with the learned potential PET-MAD and D3(BJ) (87 atoms): 315 s on 8 vCPUs (AMD EPYC).", "searches for saddles and their ends with a learned potential, and not DFT (87 atoms): 34 s on one shared H100.", "single points on a second search's paths with the learned potential PET-MAD and D3(BJ) (87 atoms): 36 s on 4 vCPUs (AMD EPYC).", "search for the lowest product with the learned potential PET-MAD and D3(BJ) (87 atoms): 222 s on 16 vCPUs (AMD EPYC).", "first guesses at the step's saddles with the learned potential PET-MAD and D3(BJ) (87 atoms): 313 s on 16 vCPUs (AMD EPYC).", "relaxations with a learned potential, and not DFT (85 atoms): 27 s on one shared H100.", "checks of the proposed structures with the learned potential PET-MAD and D3(BJ) (87 atoms): 21 s on 8 vCPUs (Intel Xeon).", "single points of a molecule or a capped cluster in HSE06-D3(BJ), ωB97M-V, r²SCAN+rVV10, in a triple-zeta basis, in PySCF, 7 runs (2 to 17 atoms): 6 to 142 s each on 8 vCPUs (AMD EPYC).", "CCSD(T) of a molecule or a capped cluster in a triple-zeta basis, with MP2 in a quadruple-zeta one, in PySCF, 7 runs (2 to 17 atoms): 5 to 289 s each on 8 vCPUs (AMD EPYC)."]}